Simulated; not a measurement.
{"formula": "AuZn2", "space_group": "Cmcm", "property": "electric field gradients and quadrupole couplings", "method": {"name": "r²SCAN", "program": "dft", "known_error": "These runs use's own PAW data, which differ from the ground state's."}, "notes": ["The gradients are for atoms at rest. Vzz is the tensor's principal value of largest size. A coupling is the size of eQVzz/h, for the isotope's tabulated quadrupole moment Q (Stone, IAEA, INDC(NDS)-0833, 2021).", "Spin–orbit coupling is left out, which can move the gradients at and beside Au. In our tests it moved some heavy elements' by next to nothing, and Bi's in Bi₂Se₃ by over half."], "caution": "Some of these results are doubtful; see the notes after them.", "structure": {"cell": {"a": 8.238, "b": 4.925, "c": 4.481}, "sites": [["Au", "4c", 0, 0.2003, 0.25], ["Zn", "8g", 0.1701, 0.6791, 0.25]], "relaxed_in": "r²SCAN", "starting_structure": "a calculated one from the Open Quantum Materials Database"}, "values": {"sites": {"Au": {"Vzz_1e21_V_per_m2": -11.2, "asymmetry": 0.43, "Vzz_axis": "along a (towards a neighbouring Zn)", "isotope": "197Au", "quadrupole_coupling_size_MHz": 149, "highest_NQR_line_MHz": 76.6}, "Zn": {"Vzz_1e21_V_per_m2": 2.11, "asymmetry": 0.54, "isotope": "67Zn", "quadrupole_coupling_size_MHz": 6.23, "highest_NQR_line_MHz": 1.78}}}, "ground_state": {"method": "r²SCAN", "program": "dft", "energy_above_hull_meV_per_atom": 4, "magnetic_order": "none"}, "notes_on_the_results": {"notes": ["By Löwdin's projections in the DFT code, Au's d orbitals hold 9.77 electrons, and dxy + dx²−y² − (dxz + dyz)/2 − dz² is +0.02, with z along the axis of Vzz. These counts move charge from anions to cations, so they compare only between sites with like neighbours, and to about 0.03 electron. A positive imbalance makes Vzz more positive, but uneven p orbitals, which aren't counted, often outweigh it.", "The gradient at Au is less sure than the known error says. Those of linear gold(I) were 11 to 38% too small, and those of square-planar gold(III) up to 1.9 mm/s off, most of all where the measured one is near zero.", "At Zn, a coarser mesh of k-points may change the gradient by up to a quarter, or by 0.04 × 10²¹ V/m² where it is small."]}, "run_times": {"this_property": ["r²SCAN single point with electric field gradients (6 atoms, 4,400 k-points): 75 s on 4 vCPUs (Intel Xeon).", "r²SCAN single point with electric field gradients on a coarser k-mesh as a check (6 atoms, 2,048 k-points): 60 s on 4 vCPUs (Intel Xeon).", "r²SCAN single point (6 atoms, 1,024 k-points): 21 s on 4 vCPUs (AMD EPYC).", "Together these used 10 vCPU-minutes."]}}